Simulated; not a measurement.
{"formula": "Ba(AsF6)(BF4)", "space_group": "Pnma", "property": "band gap", "method": {"name": "HSE06, without phonons or spin–orbit coupling, but for the values that name the coupling", "program": "dft"}, "notes": ["The remaining notes are on the crystal's structure and ground state.", "A crystal with this formula and space group has been made, but this one began from another, predicted structure, and needn't have the same arrangement of atoms."], "caution": "The crystal's structure or ground state is in some doubt; see the notes after the results.", "values": {"band_gap_eV": 8.15, "gap_type": "direct", "valence_top_at": "Γ", "conduction_bottom_at": "Γ", "least_direct_gap_eV": 8.15, "band_gap_with_spin_orbit_eV": 8.15}, "structure": {"cell": {"a": 10.522, "b": 6.344, "c": 11.95}, "sites": [["Ba", "4c", 0.2372, 0.25, 0.1106], ["B", "4c", 0.3603, 0.25, 0.4281], ["As", "4c", 0.4817, 0.25, 0.801], ["F", "4c", 0.077, 0.25, 0.815], ["F", "4c", 0.3865, 0.25, 0.9203], ["F", "4c", 0.3245, 0.25, 0.3153], ["F", "4c", 0.4927, 0.25, 0.4353], ["F", "8d", 0.0756, 0.0551, 0.6368], ["F", "8d", 0.1151, 0.5554, 0.2428], ["F", "8d", 0.1887, 0.5709, 0.9807]], "relaxed_in": "r²SCAN", "starting_structure": "a calculated one from the Open Quantum Materials Database"}, "ground_state": {"method": "r²SCAN", "program": "dft", "energy_above_hull_meV_per_atom": 0, "band_gap_eV": 6.57, "magnetic_order": "none"}, "notes_on_the_results": {"notes": ["Spin–orbit coupling doesn't change the gap in r²SCAN on this structure, and so is taken not to change HSE06's.", "The remaining notes are on the crystal's structure and ground state.", "The crystal's relaxation moved far from the starting structure."], "on_the_method": {"known_error": "In our tests on 19 halides to which it gave over 6 eV, HSE06 was 2 eV narrower than the measured gap on average."}}, "run_times": {"this_property": ["HSE06 single point with band energies (52 atoms, 12 k-points, bands at 6 k-points): 31 s on 32 vCPUs (AMD EPYC).", "r²SCAN+SOC single point with band energies (52 atoms, 12 k-points, with a search for the band edges over many further k-points): 60 s on 16 vCPUs (AMD EPYC).", "Together these used 33 vCPU-minutes.", "Of these, the runs added for a study of the band edges with spin–orbit coupling (methods run: r²SCAN+SOC) used 16 vCPU-minutes.", "A calculation may also rest on runs that weren't added for it."]}}